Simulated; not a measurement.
{"formula": "RbAgIrF6", "space_group": "C2", "property": "refractive index and optical absorption", "method": {"name": "r²SCAN by independent particles, moved to HSE06's gap, without excitons, local fields, phonons or spin–orbit coupling", "program": "dft", "known_error": "We have no test on magnets, and in our tests on 54 other crystals with direct gaps over 1.2 eV, it missed the refractive index measured below the gap by 3% on average."}, "notes": ["Spin–orbit coupling, which is left out, may change the gap and this spectrum.", "The onsets share the error of HSE06's gap. In our one test on a magnet of a 4d or 5d metal HSE06's gap was about 2 eV wider than the measured one, and in 44 magnetic insulators of 3d metals it missed by 0.7 eV on average.", "Coordinates of k are in the reciprocal axes of the conventional cell.", "The remaining notes are on the crystal's structure and ground state.", "With spin–orbit coupling a gap in r²SCAN is usually too narrow, so it needn't be nearer the real one than the gap without.", "The magnetic orders were compared without spin–orbit coupling, which is strong on Ir, and can change which is lowest.", "r²SCAN can choose the wrong magnetic order, or give one to a crystal that really has none."], "caution": "Some of these results are doubtful; see the notes after them.", "structure": {"cell": {"a": 6.161, "b": 10.171, "c": 5.539, "beta": 90.59}, "sites": [["Rb", "2a", 0, 0, 0], ["Ag", "2b", 0, 0.6812, 0.5], ["Ir", "2b", 0, 0.3367, 0.5], ["F", "4c", 0.1346, 0.4744, 0.6891], ["F", "4c", 0.1413, 0.203, 0.692], ["F", "4c", 0.2368, 0.8337, 0.7032]], "relaxed_in": "r²SCAN", "starting_structure": "a calculated one from the Alexandria database"}, "values": {"refractive_index_at_long_wavelengths": 1.57, "electronic_permittivity": 2.46, "refractive_index_at_589_nm": 1.83, "refractive_index_at_589_nm_by_polarisation": {"at 6° from c": 1.57, "nearly perpendicular to the bc plane": 1.81, "along b": 2.06}, "birefringence_at_long_wavelengths": 0.137, "birefringence_at_589_nm": 0.488, "abbe_number": null, "onset_of_direct_absorption_at_1_per_μm_eV": 2.15, "onset_above_band_gap_eV": 0.02, "onset_of_direct_absorption_at_10_per_μm_eV": 2.25, "direct_absorption_at_589_nm_per_μm": 0, "efficiency_of_an_ideal_solar_cell_0.5_μm_thick_by_direct_absorption_percent": 8.9}, "ground_state": {"method": "r²SCAN", "program": "dft", "energy_above_hull_meV_per_atom": 27, "magnetic_order": "ferromagnetic"}, "notes_on_the_results": {"notes": ["Every transition is moved up by 1.59 eV, which makes the least direct gap 2.15 eV, as in HSE06. The band gap in HSE06 is 2.13 eV, and without phonons nothing is absorbed between the two.", "The transition across r²SCAN's least direct gap, at a point near k = (0.48, 0, 0.43), is forbidden or nearly so: its Kane energy 2|p|²/m is under 0.01 eV. No transition at that point up to 3.0 eV higher has a mean Kane energy of 1 eV. But absorption is strong just above that gap, so the transition across the least direct gap doesn't describe the edge.", "Up to 9 eV, the mean ε₂, smoothed by 0.1 eV, has 5 peaks, of which the lowest in energy and the most prominent are 1.2 at 2.3 eV, 0.68 at 3.0 eV, 0.26 at 3.6 eV and 1.6 at 6.3 eV.", "The mean index doesn't rise from 656 nm to 486, where it is 1.66 and 1.48, so it has no Abbe number.", "Sunlight (AM1.5G) offers 11.9 mA/cm² above the band gap of 2.13 eV, of which a film 500 nm thick on a mirror, with no reflection at its front, absorbs 5.3. With only the radiative loss of a perfect absorber with that gap, a film's efficiency would be 8.9%. That is as uncertain as the absorption near the edge.", "The shift exceeds the gap that it corrects, so the strength of the absorption near the edge is uncertain. Where that absorption is strong, the index is uncertain too, even at long wavelengths. In a magnet one shift for all transitions is crude, and those within an ion's own shell, which colour many such crystals, are missing. If p, d or f levels of Ir form a band edge, spin–orbit coupling mixes them, which can brighten a weak or forbidden transition, though not one that parity forbids.", "The remaining notes are on the crystal's structure and ground state.", "The crystal's relaxation began in space group P312 with 9 atoms in the primitive cell, and didn't keep that symmetry.", "Without a U, the gap in r²SCAN of a compound with moments on an open d shell can be several times too narrow.", "Spin–orbit coupling takes the ground state's largest spin moment from 0.51 to 0.35 μB."]}, "run_times": {"this_property": ["HSE06 single point with band energies (9 atoms, 48 k-points, bands at 3 k-points, spin-polarised): 35 s on 16 vCPUs (AMD EPYC).", "r²SCAN single point with independent-particle optics (9 atoms, 240 k-points, 120-point k-mesh for the optics, 84 bands, k·p interpolation between the k-points, spin-polarised): 41 s on 16 vCPUs (AMD EPYC).", "r²SCAN single point with independent-particle optics (9 atoms, 240 k-points, 1 k-point for the optics, 19 empty bands, spin-polarised): 31 s on 16 vCPUs (AMD EPYC).", "Together these used 29 vCPU-minutes."]}}